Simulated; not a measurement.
{"formula": "Ni3As2", "space_group": "Ibam", "property": "electric field gradients and quadrupole couplings", "method": {"name": "r²SCAN", "program": "our DFT code", "known_error": "In our tests on 74 crystals, 83 quadrupole couplings of various elements lay typically 10% from the measured ones, and within 25% four times in five, though small ones can be far off."}, "notes": ["The gradients are for atoms at rest. Vzz is the tensor's principal value of largest size. A coupling is the size of eQVzz/h, for the isotope's tabulated quadrupole moment Q (Stone, IAEA, INDC(NDS)-0833, 2021). A site's number counts its element's sites in the structure's order."], "caution": "Some of these results are doubtful; see the notes after them.", "values": {"sites": {"Ni1": {"Vzz_1e21_V_per_m2": -4.46, "asymmetry": 0.3, "isotope": "61Ni", "quadrupole_coupling_size_MHz": 17.5, "highest_NQR_line_MHz": 8.86}, "Ni2": {"Vzz_1e21_V_per_m2": 3.53, "asymmetry": 0.4, "isotope": "61Ni", "quadrupole_coupling_size_MHz": 13.8, "highest_NQR_line_MHz": 7.1}, "As": {"Vzz_1e21_V_per_m2": 6.28, "asymmetry": 0.19, "Vzz_axis": "along c", "isotope": "75As", "quadrupole_coupling_size_MHz": 47.2, "highest_NQR_line_MHz": 23.7}}}, "structure": {"cell": {"a": 5.825, "b": 9.691, "c": 4.678}, "sites": [["Ni", "4a", 0, 0, 0.25], ["Ni", "8j", 0.1343, 0.3936, 0], ["As", "8j", 0.2428, 0.1492, 0]], "relaxed_in": "r²SCAN", "starting_structure": "a calculated one from the Alexandria database"}, "ground_state": {"method": "r²SCAN", "program": "our DFT code", "energy_above_hull_meV_per_atom": 30, "magnetic_order": "none"}, "notes_on_the_results": {"notes": ["By Löwdin's projections, As's p orbital along the axis of Vzz holds 1.17 electrons, and the two across it 1.26 each on average. These counts move charge from anions to cations, so they compare only between sites with like neighbours, and to about 0.03 electron. In our tests an imbalance of under 0.2 electron followed the gradient poorly.", "The gradient at Ni1 and Ni2 is less sure than the known error says. In our repeats of gradients over 0.3 × 10²¹ V/m² that passed our other checks, our DFT code's and VASP's sizes differed by over a quarter at 17 of 48 sites of Ni and 12 of 44 of Ir, against 4% of all others.", "At Ni1 and Ni2, a coarser mesh of k-points may change the gradient by up to a quarter, or by 0.04 × 10²¹ V/m² where it is small.", "The remaining notes are on the crystal's structure and ground state.", "An estimate puts this formula's other structure higher. It rests on a stored DFT result in our DFT code's r²SCAN."]}, "run_times": {"this_property": ["Our DFT code, r²SCAN single point with electric field gradients, 2 runs (10 atoms): 19 s (3,456 k-points) and 27 s (1,568 k-points) on 16 vCPUs.", "Our DFT code, r²SCAN single point (10 atoms, 784 k-points): 45 s on 4 vCPUs (Intel Xeon).", "Together these used 15 vCPU-minutes."]}}